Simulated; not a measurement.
{"formula": "RbNaGa2Br8", "space_group": "R-3", "property": "spin–orbit splittings at the band edges", "method": {"name": "r²SCAN with spin–orbit coupling", "program": "dft", "known_error": "In our tests on 11 semiconductors with no atom heavier than tellurium, r²SCAN's split-off energies were typically 5% under the measured ones (in Carrier and Wei, arXiv:cond-mat/0403409), while its gaps are usually too narrow, and its spin splittings have had only one test against measurement (Sakano et al., arXiv:1205.3005)."}, "notes": ["The bands, and so the gap, were made self-consistent with spin–orbit coupling, with no atom moved.", "The crystal has an inversion, which with time reversal keeps every level twofold, so no band's spins are split.", "The remaining notes are on the crystal's structure and ground state.", "The gap of a halide in r²SCAN+rVV10 is typically 25 to 35% too narrow, by our tests."], "structure": {"cell": {"a": 6.75, "c": 28.738}, "sites": [["Rb", "3a", 0, 0, 0], ["Na", "3b", 0, 0, 0.5], ["Ga", "6c", 0, 0, 0.2521], ["Br", "6c", 0, 0, 0.3332], ["Br", "18f", 0.0084, 0.3593, 0.56]], "relaxed_in": "r²SCAN+rVV10", "starting_structure": "a calculated one from the Alexandria database"}, "values": {"r²SCAN_gap_without_the_coupling_eV": 4.12, "r²SCAN_gap_with_the_coupling_eV": 3.97, "valence_top_at": "Γ", "conduction_bottom_at": "Γ", "valence_spin_splitting_meV": 0, "valence_spin_splitting_coefficient_α_eV_Å": 0, "conduction_spin_splitting_meV": 0, "conduction_spin_splitting_coefficient_α_eV_Å": 0}, "ground_state": {"method": "r²SCAN+rVV10", "program": "dft", "energy_above_hull_meV_per_atom": 0, "magnetic_order": "none"}, "notes_on_the_results": {"notes": ["Without the coupling, neither edge is a threefold level that lies clear of the other bands, so no split-off energy is given."]}, "run_times": {"this_property": ["r²SCAN single point, 2 runs (12 atoms): 10 s (32 k-points) and 19 s (108 k-points) on 4 vCPUs (Intel Xeon).", "r²SCAN single point with band energies (12 atoms, 32 k-points, bands at 50 k-points): 13 s on 16 vCPUs (Intel Xeon).", "r²SCAN single point with band energies (12 atoms, 32 k-points, bands at 3 k-points): 9 s on 4 vCPUs (Intel Xeon).", "r²SCAN+SOC single point with band energies (12 atoms, 32 k-points, with a search for the band edges over many further k-points): 11 s on 16 vCPUs (Intel Xeon).", "Together these used 8.9 vCPU-minutes."]}}